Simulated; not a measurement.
{"formula": "LaRh2GaSi", "space_group": "P4/nmm", "property": "relaxed structure and formation energy", "method": {"name": "r²SCAN", "program": "dft", "known_error": "On alloys and other crystals with few anions or none in our tests, it missed measured formation enthalpies by 0.05 eV per atom and volumes by 1.5% on average. Its competing phases and elements may have used any of our builds. Put on one zero, their energies agreed within 0.13 meV per atom in nine of ten, but about one magnetic run in fifty ended in another state."}, "notes": ["A learned potential took the relaxation's first steps, and DFT finished it. No distortion of lower symmetry was looked for, except any that an order of spins or orbitals brings, so the crystal may be unstable against one.", "The hull is built from a list of measured and predicted phases of these elements, in the same method. Most of those were relaxed by a learned potential and then loosely by DFT, which in a few left the potential's cell as it was.", "In our tests the cohesive energies of 22 transition metals missed by 0.4 eV per atom on average, and a compound carries its elements' errors in proportion.", "The states at the Fermi level are averaged over about 0.1 eV.", "A label such as Rh1 counts that element's sites, in the structure's order.", "The formation energy is relative to double hcp La, fcc Rh, α-Ga and diamond Si."], "values": {"formation_energy_eV_per_atom": -1.024, "energy_above_hull_meV_per_atom": 13, "cohesive_energy_eV_per_atom": 5.49, "band_gap_eV": 0.0, "states_at_fermi_level_per_eV_per_atom": 0.68, "unenhanced_sommerfeld_coefficient_mJ_per_K2_per_mol_of_atoms": 1.6, "density_g_per_cm3": 8.14, "volume_Å3_per_atom": 18.05, "magnetic_order": "none", "dimensions_of_bonding": 3, "is_polar": false, "nearest_neighbours_Å": {"Rh–Si": 2.43, "Rh–Ga": 2.57, "La–Rh": 3.15}, "neighbours": {"La": "8 Rh (4 at 3.15 and 4 at 3.33 Å), 4 Si at 3.25 Å and 4 Ga at 3.32 Å [1 more Si at 3.82 Å]", "Rh1": "4 Si at 2.43 Å, 4 Rh at 2.96 Å and 4 La at 3.33 Å", "Rh2": "1 Si at 2.44 Å, 4 Ga at 2.57 Å and 4 La at 3.15 Å", "Ga": "4 Rh at 2.57 Å, 4 Ga at 2.96 Å and 4 La at 3.32 Å [distorted cuboctahedron]", "Si": "5 Rh (4 at 2.43 and 1 at 2.44 Å) and 4 La at 3.25 Å [1 more La at 3.82 Å]"}, "shortest_distances_of_other_pairs_Å": {"Si–Si": 3.85}, "lowest_mixture_of_other_formulas": [{"formula": "LaRh3Si2", "space_group": "Imma", "share_of_atoms": 0.6, "formation_energy_eV_per_atom": -1.118, "structure_is_from": "the Materials Project"}, {"formula": "LaRh2Ga2", "space_group": "I4/mmm", "share_of_atoms": 0.25, "formation_energy_eV_per_atom": -0.9, "structure_is_from": "OQMD"}, {"formula": "LaGa2", "space_group": "P6/mmm", "share_of_atoms": 0.15, "formation_energy_eV_per_atom": -0.819, "structure_is_from": "the Materials Project"}], "energy_above_that_mixture_meV_per_atom": -5}, "structure": {"origin_choice": 2, "cell": {"a": 4.18, "c": 10.332}, "sites": [["La", "2c", 0.25, 0.25, 0.2505], ["Rh", "2a", 0.75, 0.25, 0], ["Rh", "2c", 0.25, 0.25, 0.6441], ["Ga", "2b", 0.75, 0.25, 0.5], ["Si", "2c", 0.25, 0.25, 0.8806]], "relaxed_in": "r²SCAN", "before_relaxation": {"source": "a calculated one from the Open Quantum Materials Database", "space_group": "P4/nmm", "origin_choice": 2, "cell": {"a": 4.203, "c": 10.381}, "sites": [["La", "2c", 0.25, 0.25, 0.2497], ["Rh", "2a", 0.75, 0.25, 0], ["Rh", "2c", 0.25, 0.25, 0.6455], ["Ga", "2b", 0.75, 0.25, 0.5], ["Si", "2c", 0.25, 0.25, 0.879]]}}, "notes_on_the_results": {"notes": ["The crystal lies 13 meV per atom above another structure of this formula, one from OQMD in space group I4mm. That structure has a formation energy of −1.037 eV per atom and 18.3 Å³ per atom, and is listed with 5 atoms in its primitive cell. On its own mesh of k-points, that structure's gap is zero in r²SCAN.", "The relaxed crystal is itself among the listed phases, one from OQMD.", "No lower state came from starting with parallel or opposed spins."]}, "run_times": {"relaxation_and_ground_state": ["The learned potential PET-MAD, first guess at the structure, which DFT may not use (10 atoms): 14 s on 4 vCPUs (AMD EPYC).", "r²SCAN single point, 13 runs: from 9 s (10 atoms, 196 k-points, spin-polarised, light settings) to 89 s (20 atoms, 128 k-points, spin-polarised, light settings) on 4 vCPUs, summing to 5.1 min.", "r²SCAN relaxation (10 atoms, 256 k-points, 5 steps): 16 s on 4 vCPUs (Intel Xeon 6975P-C).", "r²SCAN single point with band energies (10 atoms, 256 k-points, bands at 126 k-points): 52 s on 4 vCPUs (AMD EPYC 7R43).", "Together these used 26 vCPU-minutes."]}}